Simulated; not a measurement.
{"material": "amorphous Hf₅₁Zr₂₅Al₁₄Ti₁₀ oxide", "nominal_atomic_percent": {"Al": 4.78, "Hf": 17.41, "O": 65.87, "Ti": 3.41, "Zr": 8.53}, "how_its_cells_were_made": "The learned potential PET-MAD-S 1.6 cooled 6 melts of about 99 atoms (starting temperature 3900 to 4400 K) at 86 to 96 K/ps, with its pressure corrected to DFT's, to 45% of their starting temperature, and then to 300 K in a few ps. VASP, in r²SCAN+rVV10 without spin, then relaxed each glass's atoms and volume at 0 K. Springs kept the hot anions from pairing. So fast a quench leaves more disorder than a real glass has, and the composition may really crystallise or unmix.", "cells": 6, "density": {"method": "The volume that VASP's r²SCAN+rVV10 gave after the learned potential's quench.", "known_error": "It was 4% from the measured density (root mean square) in 45 oxide glasses and dense films.", "g_per_cm3": 7.35}, "thermal_conductivity": {"method": "Calculated by the harmonic theory of Allen and Feldman, in r²SCAN+rVV10 without spin, by our plane-wave PAW DFT code. That relaxed each cell's atoms again at its volume, to 0.003 eV/Å, and found its force constants by perturbation theory, at 500 eV and Γ. They were interpolated to 4×4×4 wavevectors, with the long-ranged forces of the Born charges. A mode's diffusivity sums its couplings to the others by the heat flux, and we gave that sum's delta function a Gaussian's standard deviation of 1.2 to 1.3 meV, which is four spacings of the lower half of the modes. The modes have Bose–Einstein statistics, and the structure is frozen at every temperature. Anharmonicity, the long free paths of sound waves, any electrons' heat and a film's interfaces are left out.", "known_error": "It usually reads low, and it failed its check on films. For about 55 bulk oxide glasses at room temperature, it gave a median 0.8 of the measured value, and 0.65 to 1.1 for eight in ten. About a quarter of those were measured as diffusivities, which we multiplied by our own heat capacities. For 19 oxide and nitride films the median was 0.8 too, but that range was 0.5 to 1.6, and it predicted the changes between one laboratory's films no better than assuming none. In–Zn and In–Ga–Zn oxides read 0.45 to 0.75, and no oxide of Hf or Zr could be checked. Other temperatures are nearly unchecked, and the cold values can be much lower still, as Si₃N₄'s was at 100 K.", "numerical_tests": "In tests on three to fourteen oxide cells each, other k-points, a higher cutoff or HSE06 moved the value at 300 K by under 2%. Twice the atoms moved Al₂O₃'s by 2%, and SiO₂'s by −1 ± 8%. VASP's force constants, with our own sum, agreed within 3% in two cells.", "at_300_k_w_per_m_k": 0.911, "its_standard_error_over_the_cells": 0.02, "by_cell_at_300_k_w_per_m_k": {"1": 0.953, "2": 0.852, "3": 0.909, "4": 0.868, "5": 0.925, "6": 0.956}, "thermal_diffusivity_at_300_k_mm2_per_s": 0.352, "by_temperature_w_per_m_k": {"100 K": 0.412, "150 K": 0.593, "200 K": 0.733, "250 K": 0.836, "300 K": 0.911, "400 K": 1.0, "500 K": 1.06, "600 K": 1.09}}, "minimum_thermal_conductivity": {"method": "Cahill and Pohl's formula, for comparison, with the speeds of sound from Voigt's averages of VASP's r²SCAN+rVV10 elastic constants. For those a learned potential proposed how the ions follow a strain.", "known_error": "For about 75 oxides and nitrides, the value at 300 K was a median 1.0 times the measured one, and 0.7 to 1.6 for eight in ten. Such cells' Young's moduli average about a fifth under the measured ones, so the speeds are probably a tenth low.", "longitudinal_and_transverse_speeds_km_per_s": [5.48, 2.82], "at_300_k_w_per_m_k": 1.0, "at_high_temperature_w_per_m_k": 1.2}, "thermodynamics": {"method": "Our harmonic sums over the same r²SCAN+rVV10 modes of our DFT code, at constant volume.", "known_error": "They weren't checked against measurements. They leave out anharmonicity, expansion, the glass transition and the configurational entropy.", "heat_capacity_j_per_g_k": {"100 K": 0.136, "150 K": 0.211, "200 K": 0.272, "250 K": 0.318, "300 K": 0.352, "400 K": 0.396, "500 K": 0.421, "600 K": 0.436}, "vibrational_entropy_at_300_k_j_per_k_and_mole_of_atoms": 18.6, "zero_point_energy_mev_per_atom": 71.4}, "vibrations": {"method": "Our sums over the same harmonic r²SCAN+rVV10 modes and Allen–Feldman diffusivities of our DFT code, with the cells pooled. A participation ratio is 1 where all atoms share a mode's energy equally.", "known_error": "They weren't checked against measurements. In four cells of various glasses, VASP's wavenumbers agreed within about 5 cm⁻¹ (root mean square). So small a cell describes the lowest band poorly, and overstates a localised mode's participation ratio.", "columns": ["per cent of the modes", "their mean diffusivity in mm²/s", "per cent of the conductivity at 300 K", "their mean participation ratio at Γ", "per cent of the infrared intensity at Γ, by the Born charges of every cell"], "by_wavenumber_per_cm": {"0 to 50": [1.3, 0.946, 4.7, 0.19, 0.1], "50 to 100": [6.4, 0.513, 12.4, 0.21, 0.7], "100 to 150": [8.8, 0.398, 13.1, 0.24, 1.4], "150 to 200": [8.0, 0.365, 10.6, 0.33, 2.8], "200 to 250": [8.2, 0.326, 9.4, 0.38, 7.0], "250 to 300": [7.4, 0.311, 7.6, 0.4, 9.4], "300 to 350": [7.4, 0.312, 7.3, 0.4, 11.9], "350 to 400": [7.2, 0.321, 6.8, 0.39, 12.2], "400 to 450": [7.5, 0.329, 6.8, 0.39, 12.9], "450 to 500": [7.3, 0.307, 5.7, 0.37, 10.8], "500 to 550": [6.9, 0.296, 4.8, 0.34, 9.7], "550 to 600": [5.6, 0.292, 3.5, 0.33, 6.9], "600 to 650": [4.4, 0.28, 2.3, 0.3, 4.7], "650 to 700": [3.7, 0.298, 1.9, 0.29, 3.4], "700 to 750": [3.9, 0.28, 1.7, 0.26, 1.9], "750 to 800": [3.2, 0.245, 1.1, 0.22, 2.1], "800 to 850": [2.0, 0.157, 0.4, 0.11, 1.2], "850 to 900": [0.7, 0.069, 0.1, 0.05, 0.6], "900 to 950": [0.2, 0.052, 0.0, 0.02, 0.3]}}, "dielectric_response": {"method": "Perturbation theory in r²SCAN+rVV10 by our DFT code, on a shifted 2×2×2 mesh, with the ions' part from the harmonic modes at Γ. One soft mode can dominate that part in a cell, so these are medians over every cell.", "known_error": "These weren't themselves checked against measurements. In 356 oxide cells both constants were a median 2% above those of a method in VASP, whose static constant erred by about 25% against measured oxides. That one was 1.6 to 1.8 times too high for five of nine films with much La or Zr, and only 0.4 to 0.6 of the four highest measured constants, those of Nb₂O₅, SrTa₂O₆, LaLuO₃ and a bismuth borate.", "electronic_dielectric_constant": 4.48, "static_dielectric_constant": 20.2, "mean_born_charges_e": {"Al": 3.05, "Hf": 5.03, "O": -2.47, "Ti": 4.74, "Zr": 5.11}}, "run_times": ["r²SCAN+rVV10 relaxation, perturbation theory with a field and Allen–Feldman sums in our DFT code, 6 runs (97 to 102 atoms): 661 to 798 s each on 16 vCPUs (AMD EPYC)."]}